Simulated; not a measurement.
{"formula": "BaMn(PO4)2", "space_group": "P-3", "property": "Bader charges", "method": {"name": "r²SCAN+U (U = 1.7 eV on Mn), with Bader's analysis of the density", "program": "our DFT code", "known_error": "In our tests on over 100 crystals, our DFT code's and VASP's mean charges of an element differed by 0.01 e in the median, and by about 0.3 e at most, in perchlorates, where our DFT code's match a calculation with all the electrons."}, "notes": ["Sites are numbered by element in the order of the structure's list, and are given only where an element's atoms differ by 0.05 e or more.", "A Bader charge is not an oxidation state: in a salt it's usually smaller, and in an alloy it also counts how the atoms share the space.", "Our own script averages the atoms' charges, and gives any maximum of the density on a bond between two like atoms of a non-metal or metalloid to those atoms.", "The remaining notes are on the crystal's structure and ground state.", "In our tests on oxides, the gap in r²SCAN with a U missed measured ones by 0.5 eV on average, and was about as often too wide as too narrow.", "r²SCAN+U can choose the wrong magnetic order, or give one to a crystal that really has none."], "caution": "The crystal's structure or ground state is in some doubt; see the notes after the results.", "values": {"mean_charges_e": {"Ba": 1.71, "Mn": 2.15, "P": 3.87, "O": -1.45}, "charges_of_unlike_sites_e": {"O1": -1.55, "O2": -1.42}, "mean_basin_volumes_Å3": {"Ba": 24.0, "Mn": 6.5, "P": 2.8, "O": 14.5}}, "structure": {"cell": {"a": 4.796, "c": 7.639}, "sites": [["Ba", "1a", 0, 0, 0], ["Mn", "1b", 0, 0, 0.5], ["P", "2d", "1/3", "2/3", 0.29], ["O", "2d", "1/3", "2/3", 0.0912], ["O", "6g", 0.0548, 0.3375, 0.3515]], "relaxed_in": "r²SCAN+U (U = 1.7 eV on Mn)", "starting_structure": "a calculated one from the Alexandria database"}, "ground_state": {"method": "r²SCAN+U", "program": "our DFT code", "energy_above_hull_meV_per_atom": 0, "magnetic_order": "ferromagnetic", "kind_of_order_is_decided_in_this_method": false}, "notes_on_the_results": {"notes": ["The remaining notes are on the crystal's structure and ground state.", "The magnetic order is undecided, since the lowest states are too close to rank with confidence.", "The gap depends on the order: in r²SCAN+U and on the same k-points, another state, with opposed spins and no net moment, has a gap that is 0.06 eV wider."]}, "run_times": {"this_property": ["Our DFT code, r²SCAN+U single point with Bader charges (12 atoms, 288 k-points, spin-polarised): 16 s on 16 vCPUs (AMD EPYC)."]}}